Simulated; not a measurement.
{"material": "amorphous Ge₆S₅₀Te₄₄", "nominal_atomic_percent": {"Ge": 6.0, "S": 50.0, "Te": 44.0}, "how_its_cells_were_made": "A learned potential (a NEP) cooled 6 melts of about 100 atoms (starting temperature 1200 K) at 0.7 K/ps, under 0.3 GPa, and another, PET-MAD, annealed them. VASP, in r²SCAN+rVV10 without spin, then relaxed each glass's atoms and volume at 0 K. The melts were cooled under a load, which was chosen to bring six trial glasses near their measured densities. So fast a quench leaves more disorder than a real glass has, and the composition may really crystallise or unmix.", "cell": "Number 5 of 6. One cell's values scatter about the glass's.", "atoms_in_the_cell": {"Ge": 6, "S": 50, "Te": 44}, "structure": {"method": "A learned potential's quench, last relaxed in r²SCAN+rVV10 by our DFT code.", "cubic_cell_side_angstrom": 14.457, "positions_angstrom": {"Ge": [[13.55, 0.35, 6.09], [11.03, 14.3, 8.37], [3.52, 10.54, 4.67], [14.07, 14.09, 9.5], [10.58, 12.38, 13.58], [8.52, 10.66, 0.38]], "S": [[11.61, 12.13, 8.81], [8.97, 0.44, 8.66], [9.25, 12.74, 0.91], [4.42, 4.79, 13.65], [6.04, 6.25, 4.84], [7.56, 6.27, 0.08], [5.46, 9.87, 3.66], [9.88, 10.33, 13.1], [9.68, 7.24, 5.09], [2.74, 5.77, 10.61], [4.21, 11.95, 6.29], [13.34, 3.49, 12.29], [6.49, 10.14, 8.69], [1.73, 2.16, 14.17], [6.73, 0.13, 11.14], [2.19, 7.21, 13.86], [12.74, 12.46, 14.1], [4.13, 2.76, 10.63], [6.33, 10.71, 0.03], [12.44, 4.86, 13.49], [2.91, 8.94, 6.03], [2.36, 3.76, 10.81], [1.26, 0.25, 10.85], [14.28, 13.93, 4.2], [5.87, 14.18, 0.49], [7.3, 8.85, 11.94], [8.9, 8.91, 1.78], [11.09, 11.16, 5.01], [3.03, 0.6, 5.05], [2.18, 11.67, 3.33], [13.56, 2.69, 2.72], [12.82, 7.02, 8.04], [13.0, 12.28, 10.33], [4.53, 10.32, 9.15], [6.93, 5.22, 9.33], [12.47, 1.15, 9.5], [9.14, 7.51, 0.23], [12.09, 8.95, 10.99], [8.54, 8.24, 10.36], [0.35, 13.55, 7.46], [12.12, 6.41, 2.68], [12.36, 10.04, 6.18], [10.2, 13.66, 11.79], [10.79, 4.87, 2.56], [13.4, 8.87, 4.86], [11.34, 0.1, 6.17], [10.94, 1.67, 14.45], [7.91, 12.56, 6.14], [5.54, 6.5, 8.64], [14.04, 2.52, 6.33]], "Te": [[5.03, 2.63, 13.01], [12.77, 0.34, 2.52], [5.73, 11.87, 2.09], [2.99, 13.2, 9.99], [0.47, 6.3, 0.85], [13.76, 1.56, 13.7], [8.44, 0.7, 12.57], [6.62, 2.95, 8.29], [4.58, 7.31, 2.7], [12.95, 4.94, 9.27], [14.15, 8.15, 11.91], [10.47, 7.05, 11.06], [9.0, 6.41, 7.27], [12.47, 11.66, 1.95], [12.35, 3.25, 4.73], [10.76, 4.08, 7.69], [4.37, 3.82, 6.46], [12.93, 6.34, 5.11], [8.53, 5.75, 3.53], [9.43, 3.08, 11.24], [0.35, 8.24, 8.73], [2.16, 6.23, 8.22], [4.16, 9.76, 11.6], [2.03, 0.44, 1.35], [2.15, 4.31, 4.5], [13.17, 8.38, 0.15], [2.92, 1.6, 7.24], [2.21, 12.71, 14.14], [7.72, 12.54, 8.58], [8.16, 3.57, 5.82], [4.51, 13.67, 12.83], [1.69, 10.86, 11.02], [10.16, 3.78, 13.88], [3.46, 4.74, 2.04], [8.75, 10.5, 5.25], [1.42, 7.06, 5.08], [6.32, 7.88, 6.65], [7.52, 2.92, 1.88], [6.02, 6.86, 12.59], [4.96, 1.68, 1.7], [3.24, 9.02, 0.62], [0.64, 10.22, 1.82], [8.57, 1.46, 3.97], [5.13, 13.81, 5.1]]}}, "density": {"method": "The volume that VASP's r²SCAN+rVV10 gave after the learned potential's quench.", "known_error": "It was about 4% under the measured density in 32 chalcogenide glasses and films.", "g_per_cm3": 4.21}, "thermal_conductivity": {"method": "Calculated by the harmonic theory of Allen and Feldman, in r²SCAN+rVV10 without spin, by our plane-wave PAW DFT code. That relaxed the cell's atoms again at its volume, to 0.003 eV/Å, and found its force constants by perturbation theory, at 300 eV and Γ. They were interpolated to 4×4×4 wavevectors. The long-ranged forces of the Born charges are left out in this cell, where the filled and empty levels at that k-point, which may be a defect's, lie within 0.5 eV, and the levels there are smeared by 0.05 eV. A mode's diffusivity sums its couplings to the others by the heat flux, and we gave that sum's delta function a Gaussian's standard deviation of 0.4 meV, which is four spacings of the lower half of the modes. The modes have Bose–Einstein statistics, and the structure is frozen at every temperature. Anharmonicity, the long free paths of sound waves, any electrons' heat and a film's interfaces are left out.", "known_error": "It usually reads low, and it failed its check on changes. For about 35 chalcogenide glasses and films at room temperature, it gave a median of about 0.75 of the measured value, and 0.6 to 1.15 for eight in ten. Most bulk selenides read about 0.7, as did Ge₂Sb₂Te₅, the best-measured film, while one laboratory's films and two Te-rich glasses mostly read high. It followed the changes among bulk Ge–Ga–Se glasses, but among like tellurides it did worse than assuming none. Other temperatures are unchecked, and many such glasses soften or crystallise below 600 K.", "at_300_k_w_per_m_k": 0.152, "along_x_y_and_z_at_300_k_w_per_m_k": [0.16, 0.163, 0.134], "by_temperature_w_per_m_k": {"100 K": 0.139, "150 K": 0.147, "200 K": 0.15, "250 K": 0.151, "300 K": 0.152, "400 K": 0.153, "500 K": 0.153, "600 K": 0.154}}, "run_times": ["r²SCAN+rVV10 relaxation, perturbation theory and Allen–Feldman sums in our DFT code (100 atoms): 686 s on 16 vCPUs (AMD EPYC)."]}